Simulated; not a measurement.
{"formula": "C10H12ClF6N4OPPtS", "space_group": "P-1", "property": "Bader charges", "method": {"name": "r²SCAN+rVV10, with Bader's analysis of the density", "program": "our DFT code", "known_error": "In our tests on over 100 crystals, our DFT code's and VASP's mean charges of an element differed by 0.01 e in the median, and by about 0.3 e at most, in perchlorates, where our DFT code's match a calculation with all the electrons."}, "notes": ["Sites are numbered by element in the order of the structure's list, and are given only where an element's atoms differ by 0.05 e or more.", "A Bader charge is not an oxidation state: in a salt it's usually smaller, and in an alloy it also counts how the atoms share the space.", "Our own script averages the atoms' charges, and gives any maximum of the density on a bond between two like atoms of a non-metal or metalloid to those atoms.", "The values leave out spin–orbit coupling.", "The remaining notes are on the crystal's structure and ground state.", "In a crystal of molecules, the gap in r²SCAN+rVV10 was typically 35 to 45% narrower than by G₀W₀ in our tests.", "With spin–orbit coupling a gap in r²SCAN+rVV10 is usually too narrow, so it needn't be nearer the real one than the gap without."], "caution": "The crystal's structure or ground state is in some doubt; see the notes after the results.", "structure": {"cell": {"a": 9.198, "b": 9.291, "c": 10.164, "alpha": 90.23, "beta": 72.85, "gamma": 77.24}, "sites": [["Pt", "2i", 0.1071, 0.2668, 0.0956], ["C", "2i", 0.0033, 0.8376, 0.1373], ["C", "2i", 0.0987, 0.4739, 0.7007], ["C", "2i", 0.103, 0.8206, 0.2179], ["C", "2i", 0.1666, 0.6354, -0.0043], ["C", "2i", 0.1946, 0.5376, 0.8725], ["C", "2i", 0.2317, 0.3613, 0.6518], ["C", "2i", 0.2335, 0.7034, 0.1802], ["C", "2i", 0.2917, 0.1058, 0.301], ["C", "2i", 0.3438, 0.3452, 0.7198], ["C", "2i", 0.4483, 0.2882, 0.1283], ["P", "2i", 0.27, 0.83, 0.587], ["O", "2i", 0.2031, 0.3964, 0.3423], ["N", "2i", 0.0339, 0.743, 0.0274], ["N", "2i", 0.0782, 0.5622, 0.8127], ["N", "2i", 0.2659, 0.6123, 0.0682], ["N", "2i", 0.3254, 0.4344, 0.8297], ["H", "2i", 0.0063, 0.4965, 0.6526], ["H", "2i", 0.0763, 0.8949, 0.3082], ["H", "2i", 0.1028, 0.076, 0.8398], ["H", "2i", 0.1798, 0.096, 0.3707], ["H", "2i", 0.2473, 0.2907, 0.5617], ["H", "2i", 0.314, 0.6802, 0.2409], ["H", "2i", 0.336, 0.0191, 0.2172], ["H", "2i", 0.3764, 0.1067, 0.3563], ["H", "2i", 0.4509, 0.2598, 0.6856], ["H", "2i", 0.4366, 0.3922, 0.079], ["H", "2i", 0.4831, 0.7156, 0.8], ["H", "2i", 0.495, 0.1939, 0.052], ["S", "2i", 0.258, 0.2789, 0.2294], ["Cl", "2i", 0.2955, 0.0696, 0.969], ["F", "2i", 0.0883, 0.8295, 0.6074], ["F", "2i", 0.2384, 0.8276, 0.7525], ["F", "2i", 0.2239, 0.0092, 0.6023], ["F", "2i", 0.3165, 0.6525, 0.5712], ["F", "2i", 0.2999, 0.8339, 0.4217], ["F", "2i", 0.4507, 0.8325, 0.5655]], "relaxed_in": "r²SCAN+rVV10", "starting_structure": "a measured one from the Crystallography Open Database"}, "values": {"mean_charges_e": {"Pt": 0.65, "C": 0.42, "P": 4.0, "O": -1.33, "N": -1.26, "H": 0.14, "S": 1.38, "Cl": -0.51, "F": -0.83}, "charges_of_unlike_sites_e": {"C1": 0.51, "C2": 0.49, "C3": 0.02, "C4": 1.19, "C5": 1.17, "C6": 0.04, "C7": 0.58, "C8": -0.2, "C9": 0.59, "C10": -0.22, "H1": 0.2, "H2": 0.14, "H3": 0.19, "H4": 0.12, "H5": 0.14, "H6": 0.14, "H7": 0.1, "H8": 0.14, "H9": 0.14, "H10": 0.15, "H11": 0.11, "H12": 0.11}, "mean_basin_volumes_Å3": {"Pt": 21.2, "C": 9.5, "P": 2.1, "O": 18.6, "N": 13.5, "H": 5.6, "S": 10.2, "Cl": 30.7, "F": 14.7}}, "ground_state": {"method": "r²SCAN+rVV10", "program": "our DFT code", "energy_above_hull_meV_per_atom": 243, "magnetic_order": "none"}, "notes_on_the_results": {"notes": ["The basins leave out 4% of the cell, where the density is under 0.001 electrons per bohr³.", "The remaining notes are on the crystal's structure and ground state.", "The ground state's band edges weren't searched for again with spin–orbit coupling, so its gap with that may be too wide."]}, "run_times": {"this_property": ["Our DFT code, r²SCAN+rVV10 single point with Bader charges (74 atoms, 48 k-points): 2.3 min on 16 vCPUs (Intel Xeon)."]}}